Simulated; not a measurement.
{"formula": "Eu3Al2P4", "space_group": "C2/c", "property": "plasma frequency and Fermi velocity", "method": {"name": "r²SCAN", "program": "The DFT code and BoltzTraP2 26.3.1", "known_error": "In our tests on 28 metals, its plasma frequencies missed the measured ones by 13% in the median and were mostly too high, most of all in the magnets Fe and FeSn, at 1.7 and 2.6 times the measured."}, "notes": ["BoltzTraP2 interpolated the bands from 2670 irreducible k-points. The sums over the Fermi surface are at 300 K, without spin–orbit coupling. The plasma frequency is Drude's, unscreened. All electrons are taken to have one mean free path λ, which isn't calculated. Correlations that make electrons heavier are left out.", "r²SCAN puts europium's filled 4f states too high, so the real crystal may be a semiconductor, with no Fermi surface.", "These are the figures of the magnetic order that is given, and can change much with that order.", "The remaining notes are on the crystal's structure and ground state.", "r²SCAN can make the volume of a compound of divalent Eu 5% too small.", "r²SCAN can choose the wrong magnetic order in a metal."], "caution": "Some of these results are doubtful; see the notes after them.", "values": {"plasma_frequency_eV": 0.25, "rms_fermi_velocity_1e5_m_per_s": 1.25, "resistivity_times_mean_free_path_1e-16_ohm_m2": null, "lowest_plasma_frequency_eV": 0.2, "highest_plasma_frequency_eV": 0.29, "resistivity_times_mean_free_path_along_best_axis_1e-16_ohm_m2": 810, "resistivity_times_mean_free_path_along_worst_axis_1e-16_ohm_m2": null, "spin_polarisation_of_current_percent": 100}, "structure": {"cell": {"a": 12.925, "b": 10.024, "c": 6.542, "beta": 90.12}, "sites": [["Eu", "4e", 0, 0.098, 0.25], ["Eu", "8f", 0.1204, 0.3708, 0.5351], ["Al", "8f", 0.2047, 0.1242, 0.9149], ["P", "8f", 0.1156, 0.3249, 0.025], ["P", "8f", 0.1584, 0.0827, 0.5698]], "relaxed_in": "r²SCAN", "starting_structure": "a calculated one from the Materials Project"}, "ground_state": {"method": "r²SCAN", "program": "dft", "energy_above_hull_meV_per_atom": 0, "magnetic_order": "ferromagnetic"}, "notes_on_the_results": {"notes": ["The plasma frequency is 0.29 eV along b, 0.25 at 28° from the normal to the ab plane and 0.20 along [10−1], with a root mean square of 0.25.", "The resistivity times λ is 810 × 10⁻¹⁶ Ω m² along b, 1100 at 19° from the normal to the ab plane and 1600 at 19° from a, with a harmonic mean of 1100. A product of over 999 isn't given as a value, since it is only rough, and the k-mesh's noise can make it far too low.", "The mean plasma frequency is 0.25 eV for the majority spin and 0.00 eV for the minority spin, which add in squares. In these sums the two spins have 0.04 and 0.00 states per eV and atom. With one relaxation time, the current's spin polarisation is 100%, in favour of the majority spin.", "In this method it has few carriers, whose number rests on a slight overlap of the bands, so these figures are only rough.", "The remaining notes are on the crystal's structure and ground state.", "r²SCAN puts europium's filled 4f states too high, which often closes a gap, and then makes its magnetic order unreliable. In that functional the crystal's electrons nearly fill whole bands, so the real one may well be a semiconductor."]}, "run_times": {"this_property": ["r²SCAN single point with band energies, 21 runs (18 atoms, 216 k-points, spin-polarised): from 50 s (bands at 59 k-points) to 1.8 min (bands at 320 k-points) on 16 vCPUs (AMD EPYC), summing to 31 min.", "BoltzTraP2, band interpolation and Boltzmann transport, 5 runs (18 atoms, 47 bands): from 7 s (59 irreducible k-points) to 48 s (2,670 irreducible k-points) on 4 vCPUs (AMD EPYC), summing to 90 s.", "Together these used 8.3 vCPU-hours."]}}